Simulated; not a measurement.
{"formula": "RbYbS2", "space_group": "R-3m", "property": "surface energy and work function", "of": {"face": "(1 0 -1 1)", "termination": "half a plane of S, with half a plane of Yb at 0.93 Å, half a plane of S at 1.86 Å and Rb at 2.65 Å beneath it as cut"}, "method": {"name": "r²SCAN+rVV10 on a slab", "program": "dft", "known_error": "In our r²SCAN tests on four faces of Fe and Ni, work functions were 0.25 to 1.0 eV too low, and Fe's mean surface energy matched measurement; other magnets' are untested."}, "notes": ["The slab was started in the crystal's magnetic order, and no other was tried at the face.", "Its f electrons can settle in other orbitals than the crystal's, which isn't checked directly. In our tests that moved a metal's surface energy by about 0.1 J/m², and made an oxide's far too high.", "The surface stress is rough: in our test on one face of a metal, it went from 0.8 to 1.9 N/m with the mesh and the thickness.", "The moments are sizes, for each element's outermost atoms, however deep those lie. Each is within a sphere whose radius is about 0.4 of its atom's shortest bond, so a change in that bond at the face changes the value by that alone.", "The cut isn't flat, but goes round some atoms.", "The cut breaks 9.8 Rb–S (3.29 Å) and 6.5 Yb–S (2.72 Å) bonds per nm², for the two new faces together.", "The slab is bare and stoichiometric. A learned potential (PET-OMat) chose its cut and starting positions, from which r²SCAN+rVV10 relaxed it. A reconstruction may have been missed, and no other thickness was tried.", "The values leave out spin–orbit coupling.", "The remaining notes are on the crystal's structure and ground state.", "r²SCAN binds trivalent Yb too weakly, by about 0.6 eV for each Yb atom beyond its usual error, and divalent YbCl₂ by 0.4, in our tests against measurement. It also puts Yb's filled 4f levels too high, which narrows the gap of a compound of divalent Yb or closes it.", "r²SCAN+rVV10 can give a metal moments that are too large, or that the real one lacks, and can choose the wrong order."], "caution": "The crystal's structure or ground state is in some doubt; see the notes after the results.", "structure": {"cell": {"a": 4.018, "c": 22.567}, "sites": [["Rb", "3a", 0, 0, 0], ["Yb", "3b", 0, 0, 0.5], ["S", "6c", 0, 0, 0.2298]], "relaxed_in": "r²SCAN+rVV10", "starting_structure": "a measured one from the Crystallography Open Database", "slab": {"atoms": 64, "thickness_A": 13.8, "surface_cell": {"a": 8.04, "b": 15.22, "gamma": 90.0}}}, "values": {"surface_energy_J_per_m2": 0.71, "work_function_eV": 5.2, "tensile_surface_stress_averaged_over_directions_N_per_m": 0.6, "outer_atoms_move_out_from_slab_middle_A": {"S": -0.04}, "moment_within_spheres_of_topmost_atoms_μB": {"Yb": 0.71}, "their_moment_within_spheres_in_the_crystal_μB": {"Yb": 0.77}}, "ground_state": {"method": "r²SCAN+rVV10", "program": "dft", "energy_above_hull_meV_per_atom": 1, "magnetic_order": "antiferromagnetic"}, "notes_on_the_results": {"notes": ["Another cut of this face gives 0.66 J/m².", "The remaining notes are on the crystal's structure and ground state.", "With an open 4f shell on Yb, the crystal may really have a gap: in our tests r²SCAN left none in NaYbS₂, to which HSE06 gave 2.2 eV."]}, "run_times": {"this_property": ["The learned potential PET-OMat, first guess at the structure, which DFT may not use (16 atoms): 7 s on 4 vCPUs (AMD EPYC).", "The learned potential PET-OMat, screening and relaxations of candidate slabs, 3 runs (at most 96 atoms): from 27 s (1 face) to 3.6 min (13 faces) on 16 vCPUs (Intel Xeon), summing to 4.9 min.", "r²SCAN+rVV10 relaxation in a fixed cell, 4 runs (spin-polarised, cell with vacuum): from 66 s (32 atoms, 25 k-points, 4 steps) to 5.4 min (64 atoms, 15 k-points, 5 steps) on 16 vCPUs (Intel Xeon), summing to 14 min.", "r²SCAN+rVV10 single point, 7 runs (spin-polarised): from 66 s (16 atoms, 539 k-points) to 7.0 min (32 atoms, 56 k-points, cell with vacuum) on 16 vCPUs (Intel Xeon), summing to 26 min.", "Together these used 12 vCPU-hours.", "These runs were for 4 cuts of its faces together."]}}